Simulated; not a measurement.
{"formula": "Nb3W2Mo3", "space_group": "Immm", "property": "orbital make-up of the electronic states", "method": {"name": "r²SCAN, with Löwdin's projections of the states", "program": "our DFT code", "known_error": "In our tests on 61 crystals, our DFT code and VASP agreed within 0.05 eV on a centre and 1 point on a share nine times in ten, but another choice of orbitals often changes a share by 10 to 60% of itself, and typically moves a centre by 0.1 eV, or by 0.3 for an early metal's d and 0.7 for a metal's p."}, "notes": ["Our DFT code projects the states on free atoms' orbitals, made orthogonal by Löwdin's method, and our own script averages over energy, so counts and shares are approximate.", "A shell's centre is the mean energy of the middle 80% of its filled states, over all its element's atoms, and its marks are the means around their 10% and 90% points. Its count includes its share of the bonds, so a formally empty shell has one too.", "Energies are from the Fermi level, and states are counted down to −17 eV. A shell may have gaps between its marks, so its centre is a mean and needn't be a level. Weight in a distant band can pull a mark far out, and the centre too.", "Densities of states are of both spins, and are converged to about 5%, except beside narrow peaks and in dips. Those at the Fermi level are averaged over about 0.1 eV, so beside a steep edge they take in its tail.", "The rest of the states lies in shells that aren't named, such as most elements' outer s, or in no orbital, as between the atoms. Most metals' empty p shells aren't projected on, so their neighbours' counts and shares take in part of that weight.", "These states are calculated without spin–orbit coupling, which would split W 5d."], "structure": {"cell": {"a": 4.522, "b": 4.539, "c": 12.823}, "sites": [["Nb", "2a", 0, 0, 0], ["Nb", "4j", 0.5, 0, 0.3748], ["W", "4i", 0, 0, 0.2493], ["Mo", "2c", 0.5, 0.5, 0], ["Mo", "4j", 0.5, 0, 0.1269]], "relaxed_in": "r²SCAN", "starting_structure": "a calculated one from the Alexandria database"}, "values": {"filled_shells": {"Nb 4d": {"electrons_per_atom": 4.2, "centre_eV": -2.21, "lower_mark_eV": -4.2, "upper_mark_eV": -0.6}, "W 5d": {"electrons_per_atom": 4.9, "centre_eV": -2.45, "lower_mark_eV": -4.3, "upper_mark_eV": -0.8}, "Mo 4d": {"electrons_per_atom": 5.2, "centre_eV": -2.38, "lower_mark_eV": -4.1, "upper_mark_eV": -0.8}}, "states_at_the_fermi_level_per_eV_per_atom": 0.48, "mean_states_per_eV_per_atom_in_ranges_from_the_fermi_level": {"−1.5 to 0 eV": 1.1, "−0.3 to 0 eV": 0.53, "0 to 0.3 eV": 0.45, "0 to 1.5 eV": 0.58}, "shares_at_the_fermi_level_percent": {"Nb 4d": 34, "Mo 4d": 29, "W 5d": 18, "the rest": 19}, "states_at_the_fermi_level_per_eV_per_atom_of_its_element": {"Nb 4d": 0.43, "W 5d": 0.35, "Mo 4d": 0.37}}, "ground_state": {"method": "r²SCAN", "program": "our DFT code", "energy_above_hull_meV_per_atom": 51, "magnetic_order": "none"}, "notes_on_the_results": {"notes": ["Within 1.5 eV of the Fermi level the density of states, per eV and atom and averaged over about 0.1 eV, is highest (1.68) at −1.10 eV. It stays above half of that from −2.78 to −0.48 eV, which reaches beyond those 1.5 eV. Within 1.5 eV of the Fermi level it is lowest (0.42) at +0.30 eV.", "The remaining notes are on the crystal's structure and ground state.", "The crystal lies 51 meV per atom above another structure of this formula, one built by analogy with a form of V₃W₂Mo₃, in space group Immm too but with its atoms arranged differently."]}, "run_times": {"this_property": ["Our DFT code, r²SCAN single point with density of states (8 atoms, 8×8×8 k-mesh, 16×16×16 k-mesh for the density of states): 26 s on 16 vCPUs (AMD EPYC)."]}}